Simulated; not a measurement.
{"stack_from_the_bottom_up": "Cu(001) | W(001)", "subject": "The electrical resistance and the adhesion of a clean, sharp join of two conductors, as at the floor of a via in a chip's wiring.", "series": ["Sharp joins of Cu and W (what changes is their faces or their orientation, and with those the strains of the match)", "Sharp joins with Cu(001) (what changes is the other conductor, and with it the match of the lattices)", "Sharp joins with W(001) (what changes is the other conductor, and with it the match of the lattices)"], "method": {"structure": "Plane-wave PAW r²SCAN in our DFT code, at 0 K, with a smooth cutoff centred on 450 eV and no spin–orbit coupling. The slab has 86 atoms and 51 Å², with vacuum beyond it and a dipole correction. Its crystals share one plane lattice, at which each bulk was relaxed along the normal. Each lead's outer planes keep that bulk's spacing, and the upper ones move as one block. The rest was relaxed with 16 k-points in the plane and 0.2 eV of Gaussian smearing, without spin.", "search": "The learned potentials PET-MAD-XS and PET-MAD proposed forms, in 585 relaxations and short anneals. Those varied each crystal's translation and twin, and the number of each lead's atoms at its face (by whole formula units), which come from or go to its bulk. 2 of 2 independent searches ended within 0.01 J/m² of PET-MAD's lowest. r²SCAN relaxed 7 forms, and the lowest that kept both leads' crystals whole is given, whose start PET-MAD had put 0.03 J/m² over its own. The faces, their terminations and orientation, and the repeat were chosen, and not searched. The interfaces were kept sharp, so mixing and reaction weren't tried.", "resistance": "Landauer transmission at zero bias between two semi-infinite perfect crystals, from plane-wave PAW DFT in our DFT code, in r²SCAN, PBEsol, LAK (the meta-GGA of Lebeda, Aschebrock and Kümmel) and PBEsol+SOC (with spin–orbit coupling), all on one structure. The junction's potential comes from a slab of 156 atoms, with about 15 Å or more of each crystal, k-points that span 38 Å or more, a Gaussian smearing of 0.1 eV and no search for lower electronic states. Each crystal's potential comes from a bulk run of its own. The plane waves fade out smoothly around 450 eV in r²SCAN, 360 eV in PBEsol, 570 eV in LAK and 360 eV in PBEsol+SOC. The conductance per area, G, is averaged over the electrons' energies at 300 K, with the atoms at rest, and is summed over 100 inequivalent k-points in r²SCAN, on a fixed mesh of 14×14. With G₁ and G₂ the perfect crystals' ballistic conductances, the specific resistance is 1/G − (1/G₁ + 1/G₂)/2, a formula that takes the arriving electrons' directions to be randomised. 1 fΩ m² is 10⁻¹⁵ Ω m².", "adhesion": "The work of adhesion parts two materials. A bare lead is left with a perfect, pure face, for which any atoms come from or go to its bulk. Each half keeps the stack's plane lattice, and was shaken and relaxed by r²SCAN, with no search for reconstructions. The energies are single points with 34 k-points and 0.15 eV of smearing, extrapolated to none, each with a search for lower electronic states, which tries other magnetic orders in r²SCAN only. PBEsol and RPBE use r²SCAN's structures, scaled evenly to their own mean volume of the two leads."}, "checks_and_errors": {"resistance": "This method missed its lab check. On sharp joins of 27 pairs of elemental metals, the main method differed from the resistances measured in cold, mostly sputtered multilayers by a factor of 1.8 on average, with 16 too high, and several off by over threefold. A magnet counted by a quarter of the sum of its two spins' resistances. Without the 4 pairs that mix most in those samples the mean factor was 1.6. Where two pairs' measurements differ by over 75%, it ordered them rightly 83% of the time. Through a layer of h-BN it was many orders of magnitude under the one measurement, whose transferred sheet may not have been in clean contact. We found no usable measurement for a conducting liner, a residue or a compound's join. As a second code, SIESTA with TBtrans repeated 88 of our smaller junctions in PBEsol, on the same structures and by the same formula. Of those, 53 had a liner or residue, and 81 were drawn at random. It gave no result on 2 more. It hadn't finished 2 more. Our DFT code's whole resistance differed from SIESTA's by a median 1.9%, and by at most 17%.", "adhesion": "Works of adhesion missed our lab check, on 12 similar pairs, nearly all with Cu. Clean cells at 0 K differed from the measurements, most of which were made hot, by 99% of their size on average (10 too high).", "our_tests_of_these_stacks": "In 12 stacks, longer leads with refined k-points moved the resistance by under 4%, but by 9% through graphene. In eight, denser k-points moved the work by under 1%. Relaxing 4 Å more of each lead moved the work by up to 3%, and the resistance by up to 4% in six joins and by 5, 9 and 21% through three crystalline films. In 12 joins drawn at random, a search of twice the effort from another seed found a form over 0.01 J/m² lower once, by 0.02 J/m². Another orientation can change both values far more.", "limits": "A real join is often rough, mixed or contaminated. A small repeat has no widely spaced misfit dislocations, and fixes the crystals' orientation and strain."}, "layers_in_r²SCAN": {"lower Cu": {"crystal": "fcc", "surface_cells": 8, "principal_strains_in_the_plane_percent": [-0.5, -0.5], "strain_along_the_normal_percent": 0.6}, "upper W": {"crystal": "bcc", "surface_cells": 5, "principal_strains_in_the_plane_percent": [0.5, 0.5], "strain_along_the_normal_percent": -0.3, "least_angle_between_its_closest_rows_and_those_of_the_crystal_below_deg": 18}, "atoms_added_to_the_lower_and_the_upper_lead's_perfect_face": [-2, -3]}, "resistance": {"by_method": {"r²SCAN": {"specific_resistance_fOhm_m2": 1.3, "conductance_per_fOhm_m2": 0.4328, "perfect_crystal's_ballistic_conductance_per_fOhm_m2": {"lower Cu": 1.11, "upper W": 0.888}, "percent_of_channels_reflected": {"lower Cu": 61.1, "upper W": 51.3}, "percent_that_must_reflect_for_want_of_a_channel_at_the_same_wavevector_of_this_cell": {"lower Cu": 22.0, "upper W": 2.0}, "change_in_the_resistance_on_every_other_k_point_percent": 0.8}, "PBEsol": {"specific_resistance_fOhm_m2": 1.2, "conductance_per_fOhm_m2": 0.462, "perfect_crystal's_ballistic_conductance_per_fOhm_m2": {"lower Cu": 1.11, "upper W": 0.97}, "percent_of_channels_reflected": {"lower Cu": 58.6, "upper W": 52.4}, "percent_that_must_reflect_for_want_of_a_channel_at_the_same_wavevector_of_this_cell": {"lower Cu": 17.0, "upper W": 5.0}, "change_in_the_resistance_on_every_other_k_point_percent": 2.2}, "LAK": {"specific_resistance_fOhm_m2": 1.52, "conductance_per_fOhm_m2": 0.3835, "perfect_crystal's_ballistic_conductance_per_fOhm_m2": {"lower Cu": 1.11, "upper W": 0.78}, "percent_of_channels_reflected": {"lower Cu": 65.5, "upper W": 50.8}, "percent_that_must_reflect_for_want_of_a_channel_at_the_same_wavevector_of_this_cell": {"lower Cu": 30.0, "upper W": 1.0}, "change_in_the_resistance_on_every_other_k_point_percent": 2.1}, "PBEsol+SOC": {"specific_resistance_fOhm_m2": 1.37, "conductance_per_fOhm_m2": 0.4108, "perfect_crystal's_ballistic_conductance_per_fOhm_m2": {"lower Cu": 1.11, "upper W": 0.812}, "percent_of_channels_reflected": {"lower Cu": 63.1, "upper W": 49.4}, "percent_that_must_reflect_for_want_of_a_channel_at_the_same_wavevector_of_this_cell": {"lower Cu": 29.0, "upper W": 2.0}, "change_in_the_resistance_on_every_other_k_point_percent": -2.2}}, "range_across_methods_as_percent_of_their_mean": 23.5, "what_it_adds_to_a_via_of_10_by_10_nm_in_r²SCAN_ohm": 13.0, "specific_resistance_if_the_join_scattered_every_electron_at_random_from_r²SCAN's_leads_fOhm_m2": 1.01}, "adhesion": {"lower Cu | upper W": {"work_of_adhesion_J_m2": {"r²SCAN": 3.66, "PBEsol": 3.82, "RPBE": 2.88}, "work_functions_of_the_parted_faces_in_r²SCAN_eV": {"lower half": 4.54, "upper half": 4.19}}}, "other_low_forms": [{"r²SCAN_energy_over_the_given_form_J_m2": 0.011, "atoms_added_to_the_lower_and_the_upper_lead's_perfect_face": [-4, -3], "r²SCAN_specific_resistance_fOhm_m2": 1.48}], "bonds_and_charges_in_r²SCAN": {"lower Cu | upper W": {"spacing_of_the_two_first_layers_A": 0.53, "their_ranges_of_heights_A": [1.18, 0.01], "pairs_of_the_two_materials": {"Cu-W": {"shortest_A": 2.52, "within_3.32_A": {"per_nm2": 63.1, "mean_A": 2.86}}}, "atoms_at_the_interface": {"lower Cu": {"Cu": {"atoms": 6, "mean_bader_charge_e": -0.18, "mean_hirshfeld_moment_muB": 0.0}}, "upper W": {"W": {"atoms": 2, "mean_bader_charge_e": 0.19, "mean_hirshfeld_moment_muB": 0.01}}}}, "the leads' deeper relaxed planes": {"lower Cu": {"Cu": {"atoms": 24, "mean_bader_charge_e": -0.01, "mean_hirshfeld_moment_muB": 0.0}}, "upper W": {"W": {"atoms": 15, "mean_bader_charge_e": 0.07, "mean_hirshfeld_moment_muB": 0.0}}}, "net_bader_charge_e_per_nm2": {"lower Cu": -2.6, "upper W": 2.6}}, "notes": ["r²SCAN found moments of up to 0.9 μB in the stack and 0.9 μB in the upper half, counting the slab's far faces. The other methods' single points lost them, so those moments may be an artefact of r²SCAN."], "structure": {"about": "The relaxed slab. Its first 24 atoms and its next 15 are perfect crystal, which the lower and the upper lead continue.", "cell_A": [[7.1187, 0.0, 0.0], [0.0, 7.1187, 0.0], [0.0, 0.0, 36.0]], "atoms_A": [["Cu", 5.339, 0.0, 10.099], ["Cu", 0.0, 1.78, 10.099], ["Cu", 1.78, 3.559, 10.099], ["Cu", 3.559, 5.339, 10.099], ["Cu", 0.0, 5.339, 10.099], ["Cu", 1.78, 0.0, 10.099], ["Cu", 3.559, 1.78, 10.099], ["Cu", 5.339, 3.559, 10.099], ["Cu", 3.559, 0.0, 8.299], ["Cu", 5.339, 1.78, 8.299], ["Cu", 0.0, 3.559, 8.299], ["Cu", 1.78, 5.339, 8.299], ["Cu", 5.339, 5.339, 8.299], ["Cu", 0.0, 0.0, 8.299], ["Cu", 1.78, 1.78, 8.299], ["Cu", 3.559, 3.559, 8.299], ["Cu", 1.78, 0.0, 6.5], ["Cu", 3.559, 1.78, 6.5], ["Cu", 5.339, 3.559, 6.5], ["Cu", 0.0, 5.339, 6.5], ["Cu", 3.559, 5.339, 6.5], ["Cu", 5.339, 0.0, 6.5], ["Cu", 0.0, 1.78, 6.5], ["Cu", 1.78, 3.559, 6.5], ["W", 5.951, 5.502, 24.206], ["W", 1.68, 4.078, 24.206], ["W", 4.527, 2.654, 24.206], ["W", 0.256, 1.231, 24.206], ["W", 3.103, 6.925, 24.206], ["W", 6.663, 3.366, 25.786], ["W", 2.392, 1.942, 25.786], ["W", 5.239, 0.519, 25.786], ["W", 0.968, 6.214, 25.786], ["W", 3.815, 4.79, 25.786], ["W", 0.256, 1.231, 27.365], ["W", 3.103, 6.925, 27.365], ["W", 5.951, 5.502, 27.365], ["W", 1.68, 4.078, 27.365], ["W", 4.527, 2.654, 27.365], ["Cu", 3.407, 0.033, 15.478], ["Cu", 5.361, 1.833, 15.354], ["Cu", 0.069, 3.548, 15.678], ["Cu", 1.737, 5.328, 15.584], ["Cu", 5.502, 5.3, 15.459], ["Cu", 0.05, 0.001, 15.564], ["Cu", 1.682, 1.796, 15.572], ["Cu", 3.536, 3.509, 15.354], ["Cu", 1.746, 0.0, 13.692], ["Cu", 3.529, 1.754, 13.662], ["Cu", 5.372, 3.584, 13.662], ["Cu", 0.038, 5.333, 13.693], ["Cu", 3.554, 5.362, 13.721], ["Cu", 5.342, 7.096, 13.715], ["Cu", 0.018, 1.78, 13.692], ["Cu", 1.744, 3.566, 13.703], ["Cu", 7.111, -0.003, 11.897], ["Cu", 1.775, 1.783, 11.892], ["Cu", 3.555, 3.566, 11.915], ["Cu", 5.34, 5.344, 11.895], ["Cu", 1.787, 5.341, 11.896], ["Cu", 3.557, -0.006, 11.895], ["Cu", 5.339, 1.773, 11.91], ["Cu", 0.003, 3.558, 11.887], ["W", 1.606, 4.061, 17.991], ["W", 0.317, 1.245, 17.982], ["W", 3.791, 4.713, 19.479], ["W", 6.701, 3.339, 19.51], ["W", 2.344, 1.973, 19.526], ["W", 5.266, 0.594, 19.477], ["W", 0.953, 6.21, 19.5], ["W", 4.526, 2.654, 21.049], ["W", 0.257, 1.226, 21.08], ["W", 3.112, 6.91, 21.03], ["W", 5.936, 5.517, 21.022], ["W", 1.675, 4.084, 21.082], ["W", 5.237, 0.512, 22.637], ["W", 0.966, 6.214, 22.625], ["W", 3.815, 4.797, 22.638], ["W", 6.656, 3.369, 22.638], ["W", 2.397, 1.939, 22.641], ["Cu", 6.105, 5.433, 18.068], ["Cu", 3.775, 5.143, 16.986], ["Cu", 5.394, 3.238, 17.321], ["Cu", 3.419, 1.988, 17.211], ["Cu", 5.189, 0.197, 16.993], ["Cu", 2.959, 6.971, 18.166]]}, "run_times": ["r²SCAN relaxation of a bulk crystal, in our DFT code (1 atoms): 7 s on 8 vCPUs (AMD EPYC).", "r²SCAN relaxation of a bulk crystal, in our DFT code (1 atoms): 11 s on 16 vCPUs (AMD EPYC).", "r²SCAN relaxation of the bulk crystals on their common plane lattice, in our DFT code (1 atoms): 21 s on 16 vCPUs (AMD EPYC).", "search for the stack's forms with the learned potentials PET-MAD-XS and PET-MAD, 2 runs (87 atoms): 562 to 725 s each on 16 vCPUs (AMD EPYC, Intel Xeon).", "r²SCAN relaxation of the stack, in our DFT code, 7 runs (84 to 91 atoms): 314 to 785 s each on 16 vCPUs (AMD EPYC, Intel Xeon).", "r²SCAN single point of a strained bulk crystal, in our DFT code, 2 runs (1 atoms): 13 to 23 s each on 16 vCPUs (AMD EPYC).", "r²SCAN single point, in our DFT code, 4 runs (35 to 86 atoms): 529 to 4,130 s each on 16 vCPUs (AMD EPYC, Intel Xeon).", "r²SCAN relaxation of one of the parted halves, in our DFT code, 2 runs (35 to 56 atoms): 246 to 274 s each on 16 vCPUs (Intel Xeon).", "PBEsol relaxation of a bulk crystal, in our DFT code (1 atoms): 6 s on 8 vCPUs (AMD EPYC).", "PBEsol relaxation of a bulk crystal, in our DFT code (1 atoms): 10 s on 16 vCPUs (AMD EPYC).", "PBEsol single point, in our DFT code, 2 runs (35 to 56 atoms): 290 to 306 s each on 16 vCPUs (AMD EPYC, Intel Xeon).", "RPBE relaxation of a bulk crystal, in our DFT code (1 atoms): 10 s on 8 vCPUs (AMD EPYC).", "RPBE relaxation of a bulk crystal, in our DFT code (1 atoms): 14 s on 16 vCPUs (AMD EPYC).", "RPBE single point, in our DFT code, 2 runs (35 to 56 atoms): 256 to 285 s each on 16 vCPUs (AMD EPYC).", "PBEsol single point, in our DFT code (86 atoms): 21 s on one H100.", "RPBE single point, in our DFT code (86 atoms): 37 s on one H100.", "PBEsol single point of a strained bulk crystal, in our DFT code, 2 runs (1 atoms): 15 to 20 s each on 16 vCPUs (AMD EPYC).", "RPBE single point of a strained bulk crystal, in our DFT code, 2 runs (1 atoms): 14 to 64 s each on 16 vCPUs (AMD EPYC, Intel Xeon).", "r²SCAN transmission in our DFT code, 2 runs (154 to 156 atoms): 66 to 69 s each on one H100.", "PBEsol transmission in our DFT code (156 atoms): 60 s on one H100.", "LAK transmission in our DFT code (156 atoms): 93 s on one H100.", "PBEsol+SOC transmission in our DFT code (156 atoms): 258 s on one H100."]}